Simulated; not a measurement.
{"formula": "K6VBr8", "space_group": "Fm-3m", "property": "band gap", "method": {"name": "HSE06, without phonons or spin–orbit coupling", "program": "dft", "known_error": "In our tests on 44 magnetic insulators of 3d metals, HSE06 missed the measured gap, mostly an edge of absorption, by 0.7 eV on average, and was usually too wide."}, "notes": ["The least direct gap is taken within one spin.", "Excitations within a partly filled d shell can absorb light far below this gap.", "The remaining notes are on the crystal's structure and ground state.", "r²SCAN+U+rVV10 can choose the wrong magnetic order, or give one to a crystal that really has none."], "caution": "The crystal's structure or ground state is in some doubt; see the notes after the results.", "values": {"band_gap_eV": 3.93, "gap_type": "indirect", "valence_top_at": "X", "conduction_bottom_at": "Γ", "least_direct_gap_eV": 4.0, "least_direct_gap_at": "Γ", "sizes_of_the_largest_moments_within_atomic_spheres_μB": {"V": 2.64}}, "structure": {"cell": {"a": 12.889}, "sites": [["K", "24d", 0, 0.25, 0.25], ["V", "4a", 0, 0, 0], ["Br", "8c", 0.25, 0.25, 0.25], ["Br", "24e", 0.2103, 0, 0]], "relaxed_in": "r²SCAN+U+rVV10 (U = 1 eV on V)", "starting_structure": "a calculated one, made by putting other elements into a structure from the Materials Project or the Crystallography Open Database and relaxing it with the learned potential PET-OMat"}, "ground_state": {"method": "r²SCAN+U+rVV10", "program": "dft", "energy_above_hull_meV_per_atom": 25, "band_gap_eV": 3.1, "magnetic_order": "ferromagnetic", "kind_of_order_is_decided_in_this_method": false}, "notes_on_the_results": {"notes": ["Both edges belong to the majority spin.", "The remaining notes are on the crystal's structure and ground state.", "The magnetic order is undecided, since the lowest states are too close to rank with confidence. The spins lie 9.1 Å or more apart and hardly couple, so they would be paramagnetic at all but the lowest temperatures.", "The gap depends on the order: in r²SCAN+U+rVV10 and on the same k-points, another state, with opposed spins and no net moment, has a gap that is 0.07 eV wider."]}, "run_times": {"this_property": ["HSE06 single point with band energies (15 atoms, 2×2×2 k-mesh, bands at 1 k-point, spin-polarised): 20 s on 16 vCPUs (AMD EPYC)."]}}